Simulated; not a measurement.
{"formula": "Mg2Co3MnS8", "space_group": "R-3m", "property": "plasma frequency and Fermi velocity", "method": {"name": "r²SCAN", "program": "The DFT code and BoltzTraP2 26.3.1", "known_error": "In our tests on 28 metals, its plasma frequencies missed the measured ones by 13% in the median and were mostly too high, most of all in the magnets Fe and FeSn, at 1.7 and 2.6 times the measured."}, "notes": ["BoltzTraP2 interpolated the bands from 111 irreducible k-points. The sums over the Fermi surface are at 300 K, without spin–orbit coupling. The plasma frequency is Drude's, unscreened. All electrons are taken to have one mean free path λ, which isn't calculated. Correlations that make electrons heavier are left out.", "These are the figures of the magnetic order that is given, and can change much with that order.", "The remaining notes are on the crystal's structure and ground state.", "Without a U, r²SCAN can turn an insulating sulfide or selenide with moments into a metal, as r²SCAN did GaV₄S₈ in our tests, though most such metals had no gap in HSE06 either.", "r²SCAN can give a metal moments that are too large, or that the real one lacks, and can choose the wrong order."], "values": {"plasma_frequency_eV": 1.47, "rms_fermi_velocity_1e5_m_per_s": 2.55, "resistivity_times_mean_free_path_1e-16_ohm_m2": 64.5, "lowest_plasma_frequency_eV": 1.28, "highest_plasma_frequency_eV": 1.78, "resistivity_times_mean_free_path_along_best_axis_1e-16_ohm_m2": 46.9, "resistivity_times_mean_free_path_along_worst_axis_1e-16_ohm_m2": 79.5, "spin_polarisation_of_current_percent": 78}, "structure": {"cell": {"a": 6.977, "c": 17.209}, "sites": [["Mg", "6c", 0, 0, 0.3757], ["Co", "9d", 0.5, 0, 0.5], ["Mn", "3a", 0, 0, 0], ["S", "6c", 0, 0, 0.2328], ["S", "18h", 0.1492, 0.8508, 0.0942]], "relaxed_in": "r²SCAN", "starting_structure": "a calculated one from the Materials Project"}, "ground_state": {"method": "r²SCAN", "program": "dft", "energy_above_hull_meV_per_atom": 99, "magnetic_order": "ferromagnetic"}, "notes_on_the_results": {"notes": ["The plasma frequency is 1.28 eV in the ab plane and 1.78 along c, with a root mean square of 1.47.", "The resistivity times λ is 79.5 × 10⁻¹⁶ Ω m² in the ab plane and 46.9 along c, with a harmonic mean of 64.5.", "The mean plasma frequency is 1.38 eV for the majority spin and 0.49 eV for the minority spin, which add in squares. In these sums the two spins have 0.18 and 0.04 states per eV and atom, with root-mean-square velocities of 2.64 and 2.10 × 10⁵ m/s. With one relaxation time, the current's spin polarisation is 78%, in favour of the majority spin."]}, "run_times": {"this_property": ["r²SCAN single point with band energies, 3 runs (14 atoms, 8×8×8 k-mesh, spin-polarised): from 22 s (bands at 44 k-points) to 46 s (bands at 320 k-points) on 16 vCPUs (AMD EPYC), summing to 95 s.", "BoltzTraP2, band interpolation and Boltzmann transport, 2 runs (14 atoms, 8 bands): 4 s (44 irreducible k-points) and 4 s (111 irreducible k-points) on 4 vCPUs (AMD EPYC).", "Together these used 26 vCPU-minutes."]}}